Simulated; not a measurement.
{"material": "β-Al₁.₅Ga₀.₅O₃/β-Al₀.₅In₀.₂₅Ga₁.₂₅O₃ on β-Al₀.₅Ga₁.₅O₃(010)", "family": "junctions of β-Ga₂O₃'s alloys", "design": {"substrate": "beta-Al0.5Ga1.5O3", "face": "010", "first": "beta-Al1.5Ga0.5O3", "second": "beta-Al0.5In0.25Ga1.25O3"}, "junction": "β-Al₁.₅Ga₀.₅O₃/β-Al₀.₅In₀.₂₅Ga₁.₂₅O₃ on β-Al₀.₅Ga₁.₅O₃(010)", "structure": "β-gallia", "substrate": "β-Al₀.₅Ga₁.₅O₃", "face": "(010)", "method": {"program": "dft", "version": "0.2.0 for most permittivities and relaxations of superlattices", "settings": "PAW at 520 eV. Each layer is relaxed in r²SCAN as a strained bulk crystal. Its band edges are those of a dielectric-dependent hybrid, which is PBE0 with its share of exact exchange set once to the inverse of the layer's electronic permittivity in r²SCAN. r²SCAN adds the shifts from a finer k-mesh and from spin–orbit coupling. The potentials at the atoms of an r²SCAN superlattice line up the two layers, whose middles are held while the interfaces relax, and the barriers are the mean of its two interfaces'."}, "check_against_measurements": {"summary": "The barrier for electrons was compared with 10 measured junctions of β-(Al,Ga)₂O₃ on β-Ga₂O₃ (Bhuiyan et al., 2020, 2021 and 2023; Wakabayashi et al., 2018), each a valence offset from photoemission plus measured gaps, with up to 52% Al, which was rounded to eighths. Its mean error was 0.07 eV in a value and 0.12 eV in a change between two junctions, but nine of the ten come from one laboratory and are uncertain by 0.15 to 0.2 eV, and four are on (100), which isn't offered here since its calculated value depends by up to 0.2 eV on where the alloy's cell is cut. The barrier for holes, on which the type of alignment rests, failed its check, and the face's effect, alloys with In or more Al, other substrates and the gaps are unchecked.", "properties": {"barrier for electrons": {"bar": "met", "least_change_taken_as_resolved": "0.2 eV"}}, "failed": {"barrier for holes": "an error in a change of 0.133 eV, against a bar of 0.06 and 0.125 for predicting no change"}}, "warnings": "An alloy is one small ordered cell, the interfaces are undoped, and the atoms don't vibrate. Whether a layer could be grown, or would relax its strain, separate or take another structure, is untested.", "definitions": "The barrier for electrons is the second layer's conduction edge less the first's, and that for holes is the first's valence edge less the second's. Of the four methods, the last is the result, and the only one that the check against measurements speaks of. The substrate only sets the lattice in the plane. Strain is positive under tension, against a lattice that in an alloy is interpolated linearly between calculated ones.", "barriers_from_the_first_layer_into_the_second_eV": {"r²SCAN": {"electrons": -1.194, "holes": 0.057}, "HSE06": {"electrons": -1.163, "holes": 0.003}, "dielectric-dependent hybrid": {"electrons": -1.31, "holes": -0.262}, "that hybrid with spin–orbit coupling": {"electrons": -1.31, "holes": -0.262}}, "calculated_alignment": "straddling (type I)", "layers": [{"material": "β-Al₁.₅Ga₀.₅O₃", "is_an_ordered_model_of_an_alloy": true, "strains_along_the_cell_vectors_in_the_plane_percent": [1.66, 1.87], "principal_strains_in_the_plane_percent": [1.64, 1.95], "strain_along_the_growth_percent": -1.19, "mean_bonds_A": {"Al–O": 1.942, "Al–O in tetrahedra": 1.783, "Ga–O in tetrahedra": 1.85}, "electronic_permittivity_r2scan": 3.17, "share_of_exact_exchange": 0.315, "orbitals_of_the_edges_r2scan": {"valence": {"O 2p": 0.979, "Al 3p": 0.01}, "conduction": {"O 2s": 0.289, "O 2p": 0.088, "Al 3s": 0.257, "Al 3p": 0.016, "Ga 4s": 0.338, "Ga 4p": 0.011}}, "gap_eV": {"r²SCAN": 4.227, "HSE06": 5.354, "dielectric-dependent hybrid": 6.784, "that hybrid with spin–orbit coupling": 6.785}, "structure_before_relaxing_A": {"symbols": ["O", "O", "O", "O", "O", "O", "O", "O", "O", "O", "O", "O", "Al", "Al", "Al", "Al", "Al", "Al", "Ga", "Ga"], "cell": [[5.761, 0.0, 0.0], [-2.910677, 11.787965, 0.0], [0.0, 0.0, 2.910831]], "positions": [[0.153448, 1.945014, 0.0], [2.739896, 2.039318, 0.0], [0.036881, 5.846831, 0.0], [2.813442, 5.941134, 0.0], [0.110427, 9.748647, 0.0], [2.696875, 9.842951, 0.0], [4.26878, 0.047152, 1.455416], [1.565766, 3.854665, 1.455416], [4.152213, 3.948968, 1.455416], [-1.30189, 7.838997, 1.455416], [1.284557, 7.933301, 1.455416], [-1.418457, 11.740813, 1.455416], [2.962416, 4.007908, 0.0], [-0.112093, 7.780057, 0.0], [1.343246, 1.886074, 1.455416], [1.507077, 9.901891, 1.455416], [4.318034, 1.060917, 0.0], [-1.467711, 10.727048, 0.0], [-0.012373, 4.833066, 1.455416], [2.862695, 6.954899, 1.455416]]}, "structure_after_relaxing_A": {"symbols": ["O", "O", "O", "O", "O", "O", "O", "O", "O", "O", "O", "O", "Al", "Al", "Al", "Al", "Al", "Al", "Ga", "Ga"], "cell": [[5.761, 0.0, 0.0], [-2.910677, 11.787965, 0.0], [0.0, 0.0, 2.906901]], "positions": [[0.172208, 1.83934, -0.0], [2.764021, 2.012261, 0.0], [0.044659, 5.925891, 0.0], [2.805664, 5.862074, 0.0], [0.086302, 9.775704, 0.0], [2.678115, 9.948625, 0.0], [4.261404, 0.073533, 1.45345], [1.567933, 3.783559, 1.45345], [4.115881, 3.944829, 1.45345], [-1.265559, 7.843136, 1.45345], [1.28239, 8.004406, 1.45345], [-1.411081, 11.714432, 1.45345], [2.924629, 3.976381, 0.0], [-0.074306, 7.811584, 0.0], [1.371791, 1.814563, 1.45345], [1.478532, 9.973402, 1.45345], [4.32765, 1.067733, 0.0], [-1.477327, 10.720232, 0.0], [-0.018378, 4.812423, 1.45345], [2.868701, 6.975542, 1.45345]]}}, {"material": "β-Al₀.₅In₀.₂₅Ga₁.₂₅O₃", "is_an_ordered_model_of_an_alloy": true, "strains_along_the_cell_vectors_in_the_plane_percent": [-0.91, -1.48], "principal_strains_in_the_plane_percent": [-1.81, -0.78], "strain_along_the_growth_percent": 0.57, "mean_bonds_A": {"In–O": 2.122, "Ga–O": 1.987, "Al–O": 1.948, "Ga–O in tetrahedra": 1.838}, "electronic_permittivity_r2scan": 3.58, "share_of_exact_exchange": 0.279, "orbitals_of_the_edges_r2scan": {"valence": {"O 2p": 0.983, "Ga 3d": 0.01}, "conduction": {"O 2s": 0.298, "O 2p": 0.067, "In 5s": 0.13, "Ga 4s": 0.417, "Ga 4p": 0.006, "Al 3s": 0.075}}, "gap_eV": {"r²SCAN": 3.09, "HSE06": 4.194, "dielectric-dependent hybrid": 5.212, "that hybrid with spin–orbit coupling": 5.213}, "structure_before_relaxing_A": {"symbols": ["O", "O", "O", "O", "O", "O", "O", "O", "O", "O", "O", "O", "In", "Ga", "Al", "Al", "Ga", "Ga", "Ga", "Ga"], "cell": [[5.761, 0.0, 0.0], [-2.910677, 11.787965, 0.0], [0.0, 0.0, 3.077999]], "positions": [[0.153448, 1.945014, 0.0], [2.739896, 2.039318, 0.0], [0.036881, 5.846831, 0.0], [2.813442, 5.941134, 0.0], [0.110427, 9.748647, 0.0], [2.696875, 9.842951, 0.0], [4.26878, 0.047152, 1.539], [1.565766, 3.854665, 1.539], [4.152213, 3.948968, 1.539], [-1.30189, 7.838997, 1.539], [1.284557, 7.933301, 1.539], [-1.418457, 11.740813, 1.539], [2.962416, 4.007908, 0.0], [-0.112093, 7.780057, 0.0], [1.343246, 1.886074, 1.539], [1.507077, 9.901891, 1.539], [4.318034, 1.060917, 0.0], [-1.467711, 10.727048, 0.0], [-0.012373, 4.833066, 1.539], [2.862695, 6.954899, 1.539]]}, "structure_after_relaxing_A": {"symbols": ["O", "O", "O", "O", "O", "O", "O", "O", "O", "O", "O", "O", "In", "Ga", "Al", "Al", "Ga", "Ga", "Ga", "Ga"], "cell": [[5.761, 0.0, 0.0], [-2.910677, 11.787965, 0.0], [0.0, 0.0, 3.071552]], "positions": [[0.164342, 1.794795, 0.0], [2.648511, 1.860521, 0.0], [0.088618, 5.914177, 0.0], [2.85078, 6.115742, 0.0], [0.144751, 9.809777, 0.0], [2.640448, 9.856902, 0.0], [4.267594, -0.03274, 1.535776], [1.451558, 3.716011, 1.535776], [4.320974, 3.874644, 1.535776], [-1.25332, 7.932058, 1.535776], [1.293993, 8.052288, 1.535776], [-1.469844, 11.71542, 1.535776], [2.946134, 4.004137, 0.0], [-0.072661, 7.851509, 0.0], [1.278232, 1.76173, 1.535776], [1.491155, 9.942243, 1.535776], [4.287112, 0.977788, 0.0], [-1.494451, 10.710994, 0.0], [0.034346, 4.897886, 1.535776], [2.884959, 7.123769, 1.535776]]}}], "superlattice": {"thicknesses_A": {"β-Al₀.₅In₀.₂₅Ga₁.₂₅O₃": 10.8, "β-Al₁.₅Ga₀.₅O₃": 10.2}, "atoms_held": [2, 5, 9, 12, 16, 19, 22, 25, 29, 32, 36, 39, 44, 47, 50, 53, 58, 61, 64, 67, 71, 74, 78, 81, 85, 88, 93, 96, 100, 103, 107, 110, 113, 116, 121, 124, 127, 130, 135, 138], "structure_before_relaxing_A": {"symbols": ["O", "O", "O", "O", "O", "O", "O", "O", "O", "O", "O", "O", "O", "O", "O", "O", "O", "O", "O", "O", "O", "O", "O", "O", "O", "O", "O", "O", "O", "O", "O", "O", "O", "O", "O", "O", "O", "O", "O", "O", "O", "O", "In", "In", "In", "In", "Ga", "Ga", "Ga", "Al", "Al", "Al", "Al", "Al", "Al", "Al", "Ga", "Ga", "Ga", "Ga", "Ga", "Ga", "Ga", "Ga", "Ga", "Ga", "Ga", "Ga", "Ga", "Ga", "O", "O", "O", "O", "O", "O", "O", "O", "O", "O", "O", "O", "O", "O", "O", "O", "O", "O", "O", "O", "O", "O", "O", "O", "O", "O", "O", "O", "O", "O", "O", "O", "O", "O", "O", "O", "O", "O", "O", "O", "O", "O", "Al", "Al", "Al", "Al", "Al", "Al", "Al", "Al", "Al", "Al", "Al", "Al", "Al", "Al", "Al", "Al", "Al", "Al", "Al", "Al", "Al", "Ga", "Ga", "Ga", "Ga", "Ga", "Ga", "Ga"], "cell": [[5.761, 0.0, 0.0], [-2.910677, 11.787965, 0.0], [0.0, 0.0, 20.924586]], "positions": [[0.164342, 1.794795, 0.0], [0.164342, 1.794795, 3.071552], [0.164342, 1.794795, 6.143104], [0.164342, 1.794795, 9.214656], [2.648511, 1.860521, 3.071552], [2.648511, 1.860521, 6.143104], [2.648511, 1.860521, 9.214656], [0.088618, 5.914177, 0.0], [0.088618, 5.914177, 3.071552], [0.088618, 5.914177, 6.143104], [0.088618, 5.914177, 9.214656], [2.85078, 6.115742, 3.071552], [2.85078, 6.115742, 6.143104], [2.85078, 6.115742, 9.214656], [0.144751, 9.809777, 0.0], [0.144751, 9.809777, 3.071552], [0.144751, 9.809777, 6.143104], [0.144751, 9.809777, 9.214656], [2.640448, 9.856902, 3.071552], [2.640448, 9.856902, 6.143104], [2.640448, 9.856902, 9.214656], [1.356917, 11.755225, 1.535776], [1.356917, 11.755225, 4.607328], [1.356917, 11.755225, 7.67888], [1.451558, 3.716011, 1.535776], [1.451558, 3.716011, 4.607328], [1.451558, 3.716011, 7.67888], [1.451558, 3.716011, 10.750432], [4.320974, 3.874644, 1.535776], [4.320974, 3.874644, 4.607328], [4.320974, 3.874644, 7.67888], [-1.25332, 7.932058, 1.535776], [-1.25332, 7.932058, 4.607328], [-1.25332, 7.932058, 7.67888], [-1.25332, 7.932058, 10.750432], [1.293993, 8.052288, 1.535776], [1.293993, 8.052288, 4.607328], [1.293993, 8.052288, 7.67888], [-1.469844, 11.71542, 1.535776], [-1.469844, 11.71542, 4.607328], [-1.469844, 11.71542, 7.67888], [-1.469844, 11.71542, 10.750432], [2.946134, 4.004137, 0.0], [2.946134, 4.004137, 3.071552], [2.946134, 4.004137, 6.143104], [2.946134, 4.004137, 9.214656], [-0.072661, 7.851509, 3.071552], [-0.072661, 7.851509, 6.143104], [-0.072661, 7.851509, 9.214656], [1.278232, 1.76173, 1.535776], [1.278232, 1.76173, 4.607328], [1.278232, 1.76173, 7.67888], [1.491155, 9.942243, 1.535776], [1.491155, 9.942243, 4.607328], [1.491155, 9.942243, 7.67888], [1.491155, 9.942243, 10.750432], [4.287112, 0.977788, 0.0], [4.287112, 0.977788, 3.071552], [4.287112, 0.977788, 6.143104], [4.287112, 0.977788, 9.214656], [-1.494451, 10.710994, 3.071552], [-1.494451, 10.710994, 6.143104], [-1.494451, 10.710994, 9.214656], [0.034346, 4.897886, 1.535776], [0.034346, 4.897886, 4.607328], [0.034346, 4.897886, 7.67888], [2.884959, 7.123769, 1.535776], [2.884959, 7.123769, 4.607328], [2.884959, 7.123769, 7.67888], [2.884959, 7.123769, 10.750432], [0.172208, 1.83934, 12.203883], [0.172208, 1.83934, 15.110784], [0.172208, 1.83934, 18.017685], [2.764021, 2.012261, 12.203883], [2.764021, 2.012261, 15.110784], [2.764021, 2.012261, 18.017685], [2.764021, 2.012261, 0.0], [0.044659, 5.925891, 12.203883], [0.044659, 5.925891, 15.110784], [0.044659, 5.925891, 18.017685], [2.805664, 5.862074, 12.203883], [2.805664, 5.862074, 15.110784], [2.805664, 5.862074, 18.017685], [2.805664, 5.862074, 0.0], [0.086302, 9.775704, 12.203883], [0.086302, 9.775704, 15.110784], [0.086302, 9.775704, 18.017685], [2.678115, 9.948625, 12.203883], [2.678115, 9.948625, 15.110784], [2.678115, 9.948625, 18.017685], [2.678115, 9.948625, 0.0], [4.261404, 0.073533, 10.750432], [4.261404, 0.073533, 13.657333], [4.261404, 0.073533, 16.564234], [4.261404, 0.073533, 19.471135], [1.567933, 3.783559, 13.657333], [1.567933, 3.783559, 16.564234], [1.567933, 3.783559, 19.471135], [4.115881, 3.944829, 10.750432], [4.115881, 3.944829, 13.657333], [4.115881, 3.944829, 16.564234], [4.115881, 3.944829, 19.471135], [-1.265559, 7.843136, 13.657333], [-1.265559, 7.843136, 16.564234], [-1.265559, 7.843136, 19.471135], [1.28239, 8.004406, 10.750432], [1.28239, 8.004406, 13.657333], [1.28239, 8.004406, 16.564234], [1.28239, 8.004406, 19.471135], [-1.411081, 11.714432, 13.657333], [-1.411081, 11.714432, 16.564234], [-1.411081, 11.714432, 19.471135], [2.924629, 3.976381, 12.203883], [2.924629, 3.976381, 15.110784], [2.924629, 3.976381, 18.017685], [-0.074306, 7.811584, 12.203883], [-0.074306, 7.811584, 15.110784], [-0.074306, 7.811584, 18.017685], [-0.074306, 7.811584, 0.0], [1.371791, 1.814563, 10.750432], [1.371791, 1.814563, 13.657333], [1.371791, 1.814563, 16.564234], [1.371791, 1.814563, 19.471135], [1.478532, 9.973402, 13.657333], [1.478532, 9.973402, 16.564234], [1.478532, 9.973402, 19.471135], [4.32765, 1.067733, 12.203883], [4.32765, 1.067733, 15.110784], [4.32765, 1.067733, 18.017685], [-1.477327, 10.720232, 12.203883], [-1.477327, 10.720232, 15.110784], [-1.477327, 10.720232, 18.017685], [-1.477327, 10.720232, 0.0], [-0.018378, 4.812423, 10.750432], [-0.018378, 4.812423, 13.657333], [-0.018378, 4.812423, 16.564234], [-0.018378, 4.812423, 19.471135], [2.868701, 6.975542, 13.657333], [2.868701, 6.975542, 16.564234], [2.868701, 6.975542, 19.471135]]}, "structure_after_relaxing_A": {"symbols": ["O", "O", "O", "O", "O", "O", "O", "O", "O", "O", "O", "O", "O", "O", "O", "O", "O", "O", "O", "O", "O", "O", "O", "O", "O", "O", "O", "O", "O", "O", "O", "O", "O", "O", "O", "O", "O", "O", "O", "O", "O", "O", "In", "In", "In", "In", "Ga", "Ga", "Ga", "Al", "Al", "Al", "Al", "Al", "Al", "Al", "Ga", "Ga", "Ga", "Ga", "Ga", "Ga", "Ga", "Ga", "Ga", "Ga", "Ga", "Ga", "Ga", "Ga", "O", "O", "O", "O", "O", "O", "O", "O", "O", "O", "O", "O", "O", "O", "O", "O", "O", "O", "O", "O", "O", "O", "O", "O", "O", "O", "O", "O", "O", "O", "O", "O", "O", "O", "O", "O", "O", "O", "O", "O", "O", "O", "Al", "Al", "Al", "Al", "Al", "Al", "Al", "Al", "Al", "Al", "Al", "Al", "Al", "Al", "Al", "Al", "Al", "Al", "Al", "Al", "Al", "Ga", "Ga", "Ga", "Ga", "Ga", "Ga", "Ga"], "cell": [[5.761, 0.0, 0.0], [-2.910677, 11.787965, 0.0], [0.0, 0.0, 20.924586]], "positions": [[0.174113, 1.838372, 0.045106], [0.170129, 1.789562, 3.080671], [0.164342, 1.794795, 6.143104], [0.173398, 1.829974, 9.210788], [2.646489, 1.864248, 3.080464], [2.648511, 1.860521, 6.143104], [2.656789, 1.872503, 9.205784], [0.060486, 5.949917, 0.035771], [0.093159, 5.924409, 3.084426], [0.088618, 5.914177, 6.143104], [0.057628, 5.871043, 9.218909], [2.857829, 6.127326, 3.078707], [2.85078, 6.115742, 6.143104], [2.831315, 6.104978, 9.169224], [0.084983, 9.790251, 0.039869], [0.144972, 9.810624, 3.079911], [0.144751, 9.809777, 6.143104], [0.143174, 9.801075, 9.216619], [2.644792, 9.845214, 3.077336], [2.640448, 9.856902, 6.143104], [2.636888, 9.877165, 9.199413], [1.347774, 11.759059, 1.567508], [1.356917, 11.755225, 4.607328], [1.355184, 11.757519, 7.678756], [1.461294, 3.729081, 1.547515], [1.451558, 3.716011, 4.607328], [1.465307, 3.718087, 7.690633], [1.517759, 3.74934, 10.851926], [4.339382, 3.868408, 1.536907], [4.320974, 3.874644, 4.607328], [4.316043, 3.861557, 7.696257], [-1.223549, 7.926118, 1.504607], [-1.25332, 7.932058, 4.607328], [-1.251514, 7.934947, 7.682061], [-1.264095, 7.880785, 10.766734], [1.277623, 8.058146, 1.499201], [1.293993, 8.052288, 4.607328], [1.287361, 8.051222, 7.6823], [-1.466874, 11.693736, 1.50901], [-1.469844, 11.71542, 4.607328], [-1.468192, 11.725376, 7.675933], [-1.438456, 11.715188, 10.754156], [2.964394, 4.019087, -0.004281], [2.951868, 4.017951, 3.066143], [2.946134, 4.004137, 6.143104], [2.96439, 4.01354, 9.26046], [-0.078767, 7.855609, 3.067516], [-0.072661, 7.851509, 6.143104], [-0.084822, 7.823372, 9.227746], [1.298436, 1.763304, 1.562989], [1.278232, 1.76173, 4.607328], [1.289746, 1.776715, 7.669815], [1.484182, 9.945209, 1.551877], [1.491155, 9.942243, 4.607328], [1.485967, 9.939511, 7.674414], [1.483676, 9.954648, 10.716273], [4.307131, 0.998399, 0.05453], [4.287, 0.992003, 3.088817], [4.287112, 0.977788, 6.143104], [4.30222, 0.988304, 9.203872], [-1.495694, 10.716845, 3.067771], [-1.494451, 10.710994, 6.143104], [-1.489835, 10.718966, 9.207551], [0.045834, 4.912719, 1.548305], [0.034346, 4.897886, 4.607328], [0.035796, 4.883441, 7.670884], [2.893209, 7.162035, 1.565303], [2.884959, 7.123769, 4.607328], [2.883462, 7.134808, 7.663527], [2.871821, 7.044317, 10.735581], [0.16586, 1.804125, 12.195154], [0.172208, 1.83934, 15.110784], [0.17344, 1.796035, 18.016735], [2.762949, 1.99651, 12.202996], [2.764021, 2.012261, 15.110784], [2.759463, 1.995159, 18.023647], [2.658337, 1.877875, 0.056206], [0.063904, 5.960496, 12.202723], [0.044659, 5.925891, 15.110784], [0.069835, 5.9698, 17.995148], [2.809351, 5.873494, 12.161723], [2.805664, 5.862074, 15.110784], [2.814751, 5.891959, 18.053443], [2.825077, 6.099564, 0.090114], [0.08261, 9.775465, 12.201448], [0.086302, 9.775704, 15.110784], [0.084105, 9.77712, 18.008412], [2.678167, 9.928619, 12.187157], [2.678115, 9.948625, 15.110784], [2.682134, 9.922627, 18.023159], [2.671311, 9.926142, 0.05817], [4.262211, 0.015866, 10.762038], [4.261451, 0.06872, 13.656906], [4.261404, 0.073533, 16.564234], [4.254699, 0.016768, 19.433372], [1.56678, 3.786198, 13.665113], [1.567933, 3.783559, 16.564234], [1.514978, 3.763648, 19.346164], [4.216239, 3.913464, 10.919991], [4.117233, 3.958363, 13.685688], [4.115881, 3.944829, 16.564234], [4.232627, 3.924393, 19.284745], [-1.26838, 7.840512, 13.658475], [-1.265559, 7.843136, 16.564234], [-1.233403, 7.87887, 19.483547], [1.288485, 8.028326, 10.769122], [1.284913, 8.006243, 13.6601], [1.28239, 8.004406, 16.564234], [1.277574, 8.036674, 19.485568], [-1.414999, 11.702966, 13.650927], [-1.411081, 11.714432, 16.564234], [-1.440691, 11.678664, 19.497195], [2.923805, 3.961455, 12.254304], [2.924629, 3.976381, 15.110784], [2.920679, 3.975426, 17.971329], [-0.067273, 7.835468, 12.213652], [-0.074306, 7.811584, 15.110784], [-0.069163, 7.838373, 18.008789], [-0.058475, 7.857939, 0.027221], [1.32766, 1.783311, 10.717736], [1.366002, 1.797021, 13.646558], [1.371791, 1.814563, 16.564234], [1.337262, 1.769484, 19.48021], [1.481116, 9.97489, 13.652883], [1.478532, 9.973402, 16.564234], [1.482634, 9.961346, 19.491034], [4.318777, 1.050585, 12.191616], [4.32765, 1.067733, 15.110784], [4.320356, 1.061522, 18.01802], [-1.482942, 10.706211, 12.194878], [-1.477327, 10.720232, 15.110784], [-1.482091, 10.715232, 18.021719], [-1.486523, 10.705681, 0.0482], [0.011228, 4.845465, 10.756696], [-0.018385, 4.825416, 13.6482], [-0.018378, 4.812423, 16.564234], [0.018476, 4.876583, 19.451865], [2.867473, 6.968247, 13.644149], [2.868701, 6.975542, 16.564234], [2.885284, 7.06996, 19.471863]]}}, "run_times": ["r²SCAN relaxation of a strained layer in the DFT code, 2 runs (20 atoms): 24 to 46 s each on 16 vCPUs (AMD EPYC, Intel Xeon).", "r²SCAN bands and permittivity of a strained layer in the DFT code, 2 runs (20 atoms): 60 to 77 s each on 16 vCPUs (AMD EPYC).", "r²SCAN, HSE06, dielectric-dependent hybrid and spin–orbit levels of a strained layer in the DFT code, 2 runs (20 atoms): 53 to 90 s each on 16 vCPUs (AMD EPYC).", "r²SCAN relaxation of the superlattice (140 atoms): 124 s on 16 vCPUs (Intel Xeon)."]}